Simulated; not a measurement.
{"formula": "CdZnTe2", "space_group": "P3m1", "property": "doping limits", "method": {"name": "r²SCAN+rVV10 supercells of the charged native defects, at one k-point, corrected for their size, and set against HSE06's band edges", "program": "VASP 6.6.1, with our DFT code for the band edges and the permittivity, and pydefect 0.10.1 for the correction", "known_error": "Where two crystals' limits differed by 0.75 eV or more, the one with the lower value had reached the higher measured carrier density in 26 of 26 p-type pairs, mostly against three oxides, and 36 of 47 n-type ones, and in wide gaps the limits can be too hopeful by 0.7 eV or more."}, "notes": ["The limits are from vacancies of Cd, Zn and Te; interstitial Cd, Zn and Te; the antisites Te on Cd, Te on Zn, Cd on Te and Zn on Te. Net charges are in brackets, with any spin. With its electrons paired, each is taken at its usual charges, or, if it has none, at growing charges of both signs, up to one that is too great for it, and beyond 4 only as far as its ions' full charges lead. Unpaired electrons are tried where one of those states has a level for them. A listed state needn't be the defect's stable one anywhere in the gap, and at a high charge may include carriers that the host traps beside it. The supercell has 48 atoms, and its images lie 11.5 Å apart. There, at one mean-value k-point, away from Γ, VASP relaxed 68 defect structures with PBEsol, and then, with r²SCAN+rVV10, each defect's best at each charge that it held. A relaxation stops, often at its first step in the second functional, once it is predicted to gain under 4 meV more in the first or 8 meV in the second, and that gain is counted. One that runs out of steps may have up to 50 meV left. The size correction (after Kumagai and Oba) uses a static permittivity of 10.1 to 10.5 by axis.", "A limit is the Fermi level at which the first of these native defects costs nothing, and says nothing of whether a dopant dissolves or is shallow.", "The remaining notes are on the crystal's structure and ground state.", "The gap in r²SCAN+rVV10 is typically 20 to 30% too narrow, by our tests.", "With spin–orbit coupling a gap in r²SCAN+rVV10 is usually too narrow, so it needn't be nearer the real one than the gap without."], "caution": "Some of these results are doubtful; see the notes after them.", "values": {"host_band_gap_eV": 1.69, "p_type_limit_above_valence_band_eV": -0.51, "n_type_limit_below_conduction_band_eV": 0.05, "growth_for_these_limits": "the best for each doping"}, "structure": {"cell": {"a": 4.434, "c": 7.355}, "sites": [["Cd", "1a", 0, 0, 0], ["Zn", "1b", "1/3", "2/3", 0.4924], ["Te", "1a", 0, 0, 0.3819], ["Te", "1b", "1/3", "2/3", 0.8508]], "relaxed_in": "r²SCAN+rVV10", "starting_structure": "a calculated one from the Alexandria database"}, "ground_state": {"method": "r²SCAN+rVV10", "program": "our DFT code", "energy_above_hull_meV_per_atom": 25, "magnetic_order": "none"}, "notes_on_the_results": {"notes": ["Aligned by the mean electrostatic potential, HSE06's valence-band top lies 0.23 eV below r²SCAN+rVV10's, and its conduction-band bottom 0.22 eV above r²SCAN+rVV10's, whose gap is 1.24 eV with the supercell's settings. These values leave out spin–orbit coupling, which narrows the ground state's gap by 0.27 eV. The chemical potentials are bounded by the crystal's competing phases, calculated in our DFT code with r²SCAN+rVV10 at 0 K. Any lower form of its own formula is ignored. These energies put the crystal 25 meV per atom above its competing phases of other formulas, which is within the functional's error, so it is taken as level with them, which narrows the chemical potentials' range or fixes them.", "p-type limit: −0.51 eV, counted from the valence-band top into the gap, and so inside the band. Only with the Fermi level there would interstitial Cd (2+) and Te on Cd (2+) cost nothing. This is with chemical potentials, counted from the elements at 0 K, of −1.03 eV for Cd, −1.06 eV for Zn and −0.01 eV for Te, in equilibrium with solid CdTe from the Materials Project and solid ZnTe from the Materials Project.", "In that growth, with the Fermi level at the valence-band top, the formation energies, in the order in which the donors would pin it, are 1.02 eV for interstitial Cd (2+), 1.02 eV for Te on Cd (2+), 1.17 eV for Te on Zn (2+), 1.19 eV for interstitial Zn (2+), 1.57 eV for the Te vacancy (2+), 1.11 eV for Te on Zn (+, spin 1/2), 1.27 eV for Te on Cd (+, spin 1/2), 2.56 eV for Cd on Te (2+), 3.16 eV for Zn on Te (2+), 1.84 eV for interstitial Cd (+, spin 1/2), 2.87 eV for interstitial Zn (+, spin 1/2), 3.17 eV for Cd on Te (+, spin 1/2) and 3.51 eV for Zn on Te (+, spin 1/2). Where a defect costs more at a greater charge, by these energies it never takes that charge with the Fermi level in the gap. Interstitial Cd (2+) has 6 Te at 2.90 to 3.39 Å and 3 Zn at 2.96 to 3.08 Å.", "n-type limit: 0.05 eV, counted from the conduction-band bottom into the gap. With the Fermi level there, the Zn vacancy (2−) costs nothing. By HSE06's edges that is too near the edge to tell whether n-type doping is hindered. This is with chemical potentials, counted from the elements at 0 K, of 0.00 eV for Cd, −0.03 eV for Zn and −1.03 eV for Te, in equilibrium with elemental Cd, solid CdTe from the Materials Project and solid ZnTe from the Materials Project.", "In that growth, with the Fermi level at the conduction-band bottom, the formation energies, in the order in which the acceptors would pin it, are −0.11 eV for the Zn vacancy (2−), −0.03 eV for the Cd vacancy (2−), 0.71 eV for the Te vacancy (2−), 1.89 eV for the Te vacancy (3−, spin 1/2), 1.62 eV for Zn on Te (2−), 1.71 eV for Cd on Te (2−), 2.66 eV for Zn on Te (3−, spin 1/2), 3.59 eV for Zn on Te (4−), 3.66 eV for Cd on Te (4−), 2.75 eV for Cd on Te (3−, spin 1/2), 0.98 eV for the Te vacancy (−, spin 1/2), 1.23 eV for the Cd vacancy (−, spin 1/2), 1.28 eV for the Zn vacancy (−, spin 1/2), 1.66 eV for Zn on Te (−, spin 1/2) and 1.67 eV for Cd on Te (−, spin 1/2). Where a defect costs more at a greater charge, by these energies it never takes that charge with the Fermi level in the gap. For interstitial Te (2−) there is only a rough estimate from PBEsol, by which it would pin the Fermi level later. Around the Zn vacancy (2−), its 4 nearest Te (at first 2.64 to 2.69 Å away) move about 0.1 Å inwards.", "Te on Cd (4+), Te on Cd (3+), Te on Zn (4+), Te on Zn (3+), Cd on Te (4+), Cd on Te (3+), Zn on Te (4+) and Zn on Te (3+) are left out, since each doesn't hold that charge here, and takes electrons from the valence band or from distant atoms. Whether a defect holds a charge was tested only in PBEsol or r²SCAN, so a state that is left out might be held with the Fermi level between r²SCAN's band edge and HSE06's. The p-type limit lies beyond r²SCAN's own band edge, so such a state could pin the Fermi level sooner. A hole or an electron in a wide orbital that is made of a band's own states is taken to move with that band's edge from r²SCAN to HSE06. The formation energies above include that change, which is 0.22 eV for interstitial Zn (+, spin 1/2), 0.22 eV for the Te vacancy (3−, spin 1/2), 0.23 eV for the Cd vacancy (−, spin 1/2) and 0.23 eV for the Zn vacancy (−, spin 1/2).", "The remaining notes are on the crystal's structure and ground state.", "Another structure of this formula, one from the Materials Project in space group I-42d, lies 22 meV per atom below the crystal."]}, "run_times": {"this_property": ["Our DFT code, r²SCAN single point, 2 runs (4 atoms): 3 s (75 k-points) and 6 s (375 k-points) on 4 vCPUs (AMD EPYC).", "Our DFT code, r²SCAN single point with band energies, 2 runs (4 atoms, 75 k-points): 4 s (bands at 7 k-points) and 7 s (bands at 68 k-points) on 4 vCPUs (AMD EPYC).", "Our DFT code, HSE06 single point (4 atoms, 144 k-points): 20 s on 16 vCPUs (AMD EPYC).", "Our DFT code, r²SCAN single point with band energies (4 atoms, 196 k-points, bands at 4 k-points): 6 s on 4 vCPUs (AMD EPYC).", "Our DFT code, r²SCAN DFPT Γ-point phonons, permittivity and Born charges with their ground state (4 atoms, 240 k-points, 756-point k-mesh for the density and further k-points of its own for the field's response): 38 s on 16 vCPUs (AMD EPYC).", "pydefect, finite-size charge corrections, 96 runs: 2 to 3 s each on 4 vCPUs (AMD EPYC), summing to 3.3 min.", "Its runs, timed or not, include those on the perfect crystal, and any on an element, but not those behind its hull of competing phases."]}}